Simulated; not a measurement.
{"formula": "Cr4Mn5Al", "space_group": "P4/mmm", "property": "magnetic moments under pressure", "method": {"name": "r²SCAN, from cells of slightly less and more volume with the shape and atoms relaxed, at 0 K", "program": "dft", "known_error": "In our tests of r²SCAN on three strongly magnetic metals, the net moment's fall with pressure was within 12% of the measured one in two of them, but three times too small in YFe₂, and in 29 crystals whose d ln m/d ln V was 1 or more, another meta-GGA found no magnetic order in half, and typically differed by a factor of two in the rest."}, "notes": ["r²SCAN can give V, Cr or Mn moments that are too large, or that the real metal lacks, and may then make it far too soft. In one test, on ten metals in which a third or more of the atoms were of those elements and had at least 1 μB, three bulk moduli were 24 to 43% below the measured ones, and the rest within 18%.", "The remaining notes are on the crystal's structure and ground state.", "r²SCAN puts the magnetic metals Cr, Fe and Co too low in energy beside many of their compounds, so one that has been made can seem unstable, most of all where that element is among its competing phases.", "r²SCAN can give a metal moments that are too large, or that the real one lacks, and can choose the wrong order.", "r²SCAN's large moments on Cr or Mn made several metals' volumes over 5% too large in our tests."], "structure": {"cell": {"a": 3.06, "c": 15.161}, "sites": [["Cr", "2g", 0, 0, 0.1003], ["Cr", "2g", 0, 0, 0.3013], ["Mn", "1c", 0.5, 0.5, 0], ["Mn", "2h", 0.5, 0.5, 0.2015], ["Mn", "2h", 0.5, 0.5, 0.3965], ["Al", "1b", 0, 0, 0.5]], "relaxed_in": "r²SCAN", "starting_structure": "a calculated one from the Alexandria database"}, "values": {"log_moment_slope_with_log_volume": 0.93, "hydrostatic_bulk_modulus_GPa": 83.1}, "ground_state": {"method": "r²SCAN", "program": "dft", "energy_above_hull_meV_per_atom": 34, "magnetic_order": "ferrimagnetic"}, "notes_on_the_results": {"notes": ["With 2% less and more volume (steps of 0.02 in ln V), and the shape and atoms relaxed, in the same magnetic order, the pressure changes by +1.70 and −1.63 GPa, which is a bulk modulus of 83.1 GPa. Each 1% of volume changes a by 0.35% and c by 0.31%.", "The integral of the spin density's size, which is 3.22 μB per atom, changes by −1.93% when squeezed and by +1.78% when stretched, so d ln m/d ln V is 0.93. The net moment changes by +0.113 and −0.122 μB per formula unit."]}, "run_times": {"this_property": ["r²SCAN relaxation in a fixed cell, 5 runs (10 atoms, 676 k-points, spin-polarised): from 14 s to 38 s (both of those: 3 steps) on 16 vCPUs, summing to 2.1 min."]}}